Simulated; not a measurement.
{"formula": "Ba6Sb2AsN", "space_group": "P2_1/c", "property": "band gap", "method": {"name": "HSE06, without phonons or spin–orbit coupling, but for the values that name the coupling", "program": "dft", "known_error": "In our tests on 150 semiconductors to which it gave 1 to 4 eV, HSE06 missed the measured gap by 0.3 eV on average, and was up to about 1 eV too narrow in ionic ones."}, "notes": ["The change that spin–orbit coupling makes to the gap is from HSE06 made self-consistent with it."], "values": {"band_gap_eV": 1.37, "gap_type": "direct", "valence_top_at": "Γ", "conduction_bottom_at": "Γ", "least_direct_gap_eV": 1.37, "band_gap_with_spin_orbit_eV": 1.35, "least_direct_gap_with_spin_orbit_eV": 1.35}, "structure": {"cell": {"a": 7.94, "b": 8.379, "c": 13.939, "beta": 124.43}, "sites": [["Ba", "4e", 0.1788, 0.0312, 0.2678], ["Ba", "4e", 0.2589, 0.6818, 0.0454], ["Ba", "4e", 0.3707, 0.2134, 0.0492], ["Sb", "4e", 0.2698, 0.0632, 0.7503], ["As", "2a", 0, 0, 0], ["N", "2d", 0.5, 0, 0.5]], "relaxed_in": "r²SCAN+rVV10", "starting_structure": "a calculated one from the Alexandria database"}, "ground_state": {"method": "r²SCAN+rVV10", "program": "dft", "energy_above_hull_meV_per_atom": 82, "band_gap_eV": 0.95, "band_gap_with_spin_orbit_eV": 0.95, "magnetic_order": "none"}, "run_times": {"this_property": ["HSE06 single point with band energies (20 atoms, 18 k-points, bands at 6 k-points): 62 s on 32 vCPUs (AMD EPYC).", "HSE06 single point (20 atoms, 6 k-points): 15 s on 16 vCPUs (AMD EPYC).", "HSE06+SOC single point (20 atoms, 6 k-points): 67 s on 32 vCPUs (AMD EPYC).", "Together these used 73 vCPU-minutes."]}}